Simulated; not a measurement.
{"formula": "NaAgO", "space_group": "I4/mmm", "property": "spin–orbit splittings at the band edges", "method": {"name": "r²SCAN with spin–orbit coupling", "program": "dft", "known_error": "In our tests on 11 semiconductors with no atom heavier than tellurium, r²SCAN's split-off energies were typically 5% under the measured ones (in Carrier and Wei, arXiv:cond-mat/0403409), while its gaps are usually too narrow, and its spin splittings have had only one test against measurement (Sakano et al., arXiv:1205.3005)."}, "notes": ["The bands, and so the gap, were made self-consistent with spin–orbit coupling, with no atom moved.", "The crystal has an inversion, which with time reversal keeps every level twofold, so no band's spins are split.", "Coordinates of k are in the reciprocal axes of the conventional cell.", "The remaining notes are on the crystal's structure and ground state.", "r²SCAN puts Cu's and Ag's filled d levels too high, so such a compound's gap is typically 0.8 to 1.5 eV too narrow, and can close."], "structure": {"cell": {"a": 9.426, "c": 4.6}, "sites": [["Na", "8i", 0.3405, 0, 0], ["Ag", "8h", 0.3421, 0.3421, 0], ["O", "8j", 0.1903, 0.5, 0]], "relaxed_in": "r²SCAN", "starting_structure": "a measured one from the Crystallography Open Database"}, "values": {"r²SCAN_gap_without_the_coupling_eV": 1.58, "r²SCAN_gap_with_the_coupling_eV": 1.57, "valence_top_at": "zone-boundary point k = (1, 0, 0)", "conduction_bottom_at": "Γ", "valence_spin_splitting_meV": 0, "valence_spin_splitting_coefficient_α_eV_Å": 0, "conduction_spin_splitting_meV": 0, "conduction_spin_splitting_coefficient_α_eV_Å": 0}, "ground_state": {"method": "r²SCAN", "program": "dft", "energy_above_hull_meV_per_atom": 0, "magnetic_order": "none"}, "notes_on_the_results": {"notes": ["Without the coupling, neither edge is a threefold level that lies clear of the other bands, so no split-off energy is given."]}, "run_times": {"this_property": ["r²SCAN+SOC single point with band energies (12 atoms, 45 k-points, with a search for the band edges over many further k-points): 18 s on 16 vCPUs (Intel Xeon)."]}}